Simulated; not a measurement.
{"formula": "AgSc(SO4)2", "space_group": "C2/m", "property": "relaxed structure and formation energy", "method": {"name": "r²SCAN", "program": "dft", "known_error": "On oxides and halides in our tests, it missed measured formation enthalpies by 0.07 eV per atom and volumes by 1% on average. Its competing phases and elements may have used any of our builds. Put on one zero, their energies agreed within 0.13 meV per atom in nine of ten, but about one magnetic run in fifty ended in another state."}, "notes": ["The hull is built from a list of measured and predicted phases of these elements, in the same method. Most of those were relaxed by a learned potential and then loosely by DFT, which in a few left the potential's cell as it was.", "In our tests the cohesive energies of 22 transition metals missed by 0.4 eV per atom on average, and a compound carries its elements' errors in proportion.", "A label such as O1 counts that element's sites, in the structure's order.", "Through its 6 O, Ag shares edges with 2 Sc, and corners with 6 S. Through its 6 O, Sc shares edges with 2 Ag, and corners with 6 S. Through its 4 O, S shares corners with 3 Ag and 3 Sc.", "Our list of phases has no other structure of this formula, so none was compared.", "r²SCAN puts Cu's and Ag's filled d levels too high, so such a compound's gap is typically 0.8 to 1.5 eV too narrow, and can close."], "structure": {"cell": {"a": 8.398, "b": 5.345, "c": 7.347, "beta": 92.75}, "sites": [["Ag", "2a", 0, 0, 0], ["Sc", "2c", 0, 0, 0.5], ["S", "4i", 0.3458, 0, 0.2738], ["O", "4i", 0.2309, 0, 0.4206], ["O", "4i", 0.2692, 0, 0.0933], ["O", "8j", 0.0507, 0.2745, 0.7004]], "relaxed_in": "r²SCAN", "before_relaxation": {"source": "a calculated one from the Alexandria database", "space_group": "C2/m", "cell": {"a": 8.653, "b": 5.384, "c": 7.819, "beta": 96.72}, "sites": [["Ag", "2a", 0, 0, 0], ["Sc", "2c", 0, 0, 0.5], ["S", "4i", 0.3292, 0, 0.284], ["O", "4i", 0.2173, 0, 0.415], ["O", "4i", 0.2512, 0, 0.1077], ["O", "8j", 0.0693, 0.275, 0.6877]]}}, "values": {"formation_energy_eV_per_atom": -1.864, "energy_above_hull_meV_per_atom": 15, "cohesive_energy_eV_per_atom": 4.83, "band_gap_eV": 3.62, "gap_is_direct": true, "least_direct_gap_eV": 3.62, "density_g_per_cm3": 3.48, "volume_Å3_per_atom": 13.73, "magnetic_order": "none", "dimensions_of_bonding": 3, "is_polar": false, "nearest_neighbours_Å": {"S–O": 1.45, "Sc–O": 2.05, "Ag–O": 2.33}, "neighbours": {"Ag": "6 O (2 at 2.33 and 4 at 2.70 Å, the nearest two 180° apart)", "Sc": "6 O (2 at 2.05 and 4 at 2.11 Å) [ScO₆ octahedron]", "S": "4 O (1 at 1.45, 1 at 1.48 and 2 at 1.49 Å)", "O1": "1 S at 1.48 Å and 1 Sc at 2.05 Å (S–O–Sc 150°)", "O2": "1 S at 1.45 Å and 1 Ag at 2.33 Å (S–O–Ag 131°)", "O3": "1 S at 1.49 Å, 1 Sc at 2.11 Å (S–O–Sc 138°) and 1 Ag at 2.70 Å"}, "shortest_distances_of_other_pairs_Å": {"Ag–Sc": 3.67}, "lowest_mixture_of_other_formulas": [{"formula": "Sc2(SO4)3", "space_group": "R-3c", "share_of_atoms": 0.708, "formation_energy_eV_per_atom": -2.247, "structure_is_from": "the Materials Project"}, {"formula": "Ag2SO4", "space_group": "Fddd", "share_of_atoms": 0.292, "formation_energy_eV_per_atom": -0.986, "structure_is_from": "the Materials Project"}], "energy_above_that_mixture_meV_per_atom": 15}, "notes_on_the_results": {"notes": ["DFT reaches this structure both by itself and after a learned potential has taken the relaxation's first steps. No distortion of lower symmetry was looked for, except any that an order of spins or orbitals brings, so the crystal may be unstable against one.", "The formation energy is relative to fcc Ag, hcp Sc (ferromagnetic in r²SCAN, unlike the real metal; the moments lower that metal by about 40 meV per Sc atom), orthorhombic S₈ and O₂ molecules.", "No moments survive from a start with parallel spins.", "The band gap is direct, at the zone-boundary point k = (1, 0, −0.5). Here k is in the reciprocal axes of the conventional cell."]}, "run_times": {"relaxation_and_ground_state": ["The learned potential PET-MAD, first guess at the structure, which DFT may not use (12 atoms): 13 s on 4 vCPUs (AMD EPYC).", "r²SCAN single point, 3 runs (12 atoms): from 15 s (240 k-points) to 18 s (63 k-points, spin-polarised) on 4 vCPUs (AMD EPYC), summing to 50 s.", "r²SCAN relaxation, 3 runs (12 atoms): from 11 s (48 k-points, 2 steps) to 20 s (63 k-points, 8 steps) on 4 vCPUs (AMD EPYC), summing to 48 s.", "r²SCAN single point with band energies (12 atoms, 63 k-points, bands at 129 k-points): 6 s on 16 vCPUs (AMD EPYC).", "r²SCAN single point with band energies, 3 runs (12 atoms, 63 k-points): from 7 s (bands at 31 k-points) to 11 s (bands at 15 k-points) on 4 vCPUs (AMD EPYC), summing to 28 s.", "Together these used 11 vCPU-minutes."]}}